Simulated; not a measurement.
{"formula": "LaC2", "space_group": "I4/mmm", "property": "relaxed structure and ground state", "method": {"name": "PBEsol", "program": "VASP 6.6.1", "in_general": "The crystal is relaxed with density functional theory in VASP, a plane-wave PAW code, using PBEsol, a GGA functional, with spin. DFT starts from a learned potential's guess (PET-MAD or PET-OMat) where that lies near the starting structure, and from the starting structure too where the guess goes far. A few collinear magnetic orders are tried wherever a moment survives, and the relaxation keeps the starting symmetry unless such an order lowers it. All this is at 0 K, for perfectly ordered crystals, without zero-point energy, spin–orbit coupling, a Hubbard U or long-range dispersion forces. VASP gives the energies, forces and stresses, and our own optimiser moves the atoms and the cell, with the stress corrected for the finite cutoff."}, "values": {"volume_Å3_per_atom": 16.47, "density_g_per_cm3": 5.48, "formation_energy_eV_per_atom": -0.127, "band_gap_eV": 0.0, "magnetic_order": "none"}, "structure": {"cell": {"a": 3.891, "c": 6.529}, "sites": [["La", "2a", 0, 0, 0], ["C", "4e", 0, 0, 0.4008]], "relaxed_in": "PBEsol", "starting_structure": "a measured one from the Crystallography Open Database", "before_relaxation": {"space_group": "I4/mmm", "cell": {"a": 3.934, "c": 6.572}, "sites": [["La", "2a", 0, 0, 0], ["C", "4e", 0, 0, 0.403]]}}, "measured": ["Measured at an unlisted temperature: a = 3.934 Å and c = 6.572 Å (Atoji et al., Journal of the American Chemical Society 80, 1804, 1958; COD 4124622). The relaxed volume is 2.8% smaller. In the measured cell, the relaxed fractional coordinates put every atom within 0.02 Å of its measured place."], "notes_on_the_results": {"notes": ["Relaxed LaC₂: space group I4/mmm, 3 atoms in the primitive cell, 16.47 Å³ per atom, 5.48 g/cm³", "Neighbours: La has 10 C (2 at 2.62 and 8 at 2.83 Å) and 4 La at 3.89 Å. C has 1 C at 1.30 Å and 5 La (1 at 2.62 and 4 at 2.83 Å).", "Formation energy: −0.127 eV per atom, from double hcp La (space group P6_3/mmc) and graphite (space group P6_3/mmc).", "Magnetism: no moments. No lower state came from starting with parallel spins.", "Band gap (PBEsol): none, so it is a metal. The density of states at the Fermi level, averaged over about 0.1 eV, is 0.33 per eV per atom."]}, "run_times": {"this_calculation": ["VASP, PBEsol single point, 3 runs (3 atoms, light settings): from 13 s (5×5×5 k-mesh, spin-polarised) to 21 s (8×8×8 k-mesh) on 16 vCPUs, summing to 50 s.", "The learned potential PET-OMat, finite-difference Hessian to precondition DFT's relaxation, 2 runs (3 atoms): 11 to 12 s each on 4 vCPUs (Intel Xeon).", "VASP, PBEsol relaxation, 2 runs (3 atoms): 33 s (432 k-points, 4 steps) and 49 s (2,304 k-points, 3 steps) on 16 vCPUs (AMD EPYC).", "VASP, PBEsol single point with band energies (3 atoms, 864 k-points, bands at 210 k-points): 20 s on 16 vCPUs (AMD EPYC).", "Together these used 42 vCPU-minutes."]}}